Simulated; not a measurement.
{"formula": "ZrNi6In", "space_group": "P4/mmm", "property": "relaxed structure and formation energy", "method": {"name": "r²SCAN", "program": "dft", "known_error": "On magnetic metals in our tests, it missed measured formation enthalpies by 0.08 eV per atom and volumes by 2% on average. Its competing phases and elements may have used any of our builds. Put on one zero, their energies agreed within 0.13 meV per atom in nine of ten, but about one magnetic run in fifty ended in another state."}, "notes": ["A learned potential took the relaxation's first steps, and DFT finished it. No distortion of lower symmetry was looked for, except any that an order of spins or orbitals brings, so the crystal may be unstable against one.", "The hull is built from a list of measured and predicted phases of these elements, in the same method. Most of those were relaxed by a learned potential and then loosely by DFT, which in a few left the potential's cell as it was.", "In our tests the cohesive energies of 22 transition metals missed by 0.4 eV per atom on average, and a compound carries its elements' errors in proportion.", "The states at the Fermi level are averaged over about 0.1 eV.", "A label such as Ni1 counts that element's sites, in the structure's order.", "The formation energy is relative to ω-Zr (lower in r²SCAN than its usual form), ferromagnetic fcc Ni and tetragonal In.", "Our list of phases has no other structure of this formula, so none was compared."], "caution": "Some of these results are doubtful; see the notes after them.", "values": {"formation_energy_eV_per_atom": -0.242, "energy_above_hull_meV_per_atom": 45, "cohesive_energy_eV_per_atom": 4.74, "band_gap_eV": 0.0, "states_at_fermi_level_per_eV_per_atom": 0.58, "unenhanced_sommerfeld_coefficient_mJ_per_K2_per_mol_of_atoms": 1.37, "density_g_per_cm3": 9.13, "volume_Å3_per_atom": 12.7, "magnetic_order": "ferromagnetic", "kind_of_order_is_decided_in_this_method": false, "net_moment_μB_per_formula_unit": 0.45, "dimensions_of_bonding": 3, "is_polar": false, "nearest_neighbours_Å": {"Ni–In": 2.61, "Ni–Ni": 2.61, "Zr–Ni": 2.62}, "neighbours": {"Zr": "12 Ni (8 at 2.62 and 4 at 2.63 Å) [cuboctahedron]", "Ni1": "8 Ni at 2.62 Å and 4 Zr at 2.63 Å [cuboctahedron]", "Ni2": "8 Ni at 2.61 Å and 4 In at 2.63 Å [cuboctahedron]", "Ni3": "8 Ni (2 at 2.61, 2 at 2.62 and 4 at 2.63 Å), 2 In at 2.61 Å and 2 Zr at 2.62 Å [cuboctahedron]", "In": "12 Ni (8 at 2.61 and 4 at 2.63 Å) [cuboctahedron]"}, "shortest_distances_of_other_pairs_Å": {"Zr–In": 3.67, "Zr–Zr": 3.72, "In–In": 3.72}, "lowest_mixture_of_other_formulas": [{"formula": "ZrNi4In", "space_group": "F-43m", "share_of_atoms": 0.75, "formation_energy_eV_per_atom": -0.382, "structure_is_from": "the Materials Project"}, {"formula": "Ni", "share_of_atoms": 0.25}], "energy_above_that_mixture_meV_per_atom": 45}, "structure": {"cell": {"a": 3.718, "c": 7.347}, "sites": [["Zr", "1a", 0, 0, 0], ["Ni", "1c", 0.5, 0.5, 0], ["Ni", "1d", 0.5, 0.5, 0.5], ["Ni", "4i", 0, 0.5, 0.2505], ["In", "1b", 0, 0, 0.5]], "relaxed_in": "r²SCAN", "before_relaxation": {"source": "a guess, made by putting other elements into a known structure and scaling its cell", "space_group": "P4/mmm", "cell": {"a": 3.692, "c": 7.296}, "sites": [["Zr", "1a", 0, 0, 0], ["Ni", "1c", 0.5, 0.5, 0], ["Ni", "1d", 0.5, 0.5, 0.5], ["Ni", "4i", 0, 0.5, 0.2519], ["In", "1b", 0, 0, 0.5]]}}, "notes_on_the_results": {"notes": ["The magnetic order is undecided, since the lowest states are too close to rank with confidence. DFT often gives a metal weak moments that the real one lacks, so this one's may not be real."]}, "run_times": {"relaxation_and_ground_state": ["The learned potential PET-OMat, first guess at the structure, which DFT may not use (8 atoms): 6 s on 4 vCPUs (AMD EPYC).", "r²SCAN single point, 13 runs: from 7 s (8 atoms, 100 k-points, spin-polarised) to 34 s (16 atoms, 147 k-points, spin-polarised, light settings) on 4 vCPUs, summing to 3.5 min.", "r²SCAN single point, 2 runs (16 atoms, spin-polarised, light settings): 8 s (192 k-points) and 18 s (150 k-points) on 16 vCPUs (AMD EPYC).", "r²SCAN relaxation (8 atoms, 384 k-points, spin-polarised, 5 steps): 8 s on 16 vCPUs (AMD EPYC).", "r²SCAN single point with band energies (8 atoms, 968 k-points, bands at 205 k-points, spin-polarised): 9 s on 16 vCPUs (AMD EPYC).", "Together these used 26 vCPU-minutes."]}}